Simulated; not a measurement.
{"title": "Diffusion of Ge through RuTi, by Ru vacancies", "series": ["Ge in intermetallic compounds, on a host atom's site", "Guests in RuTi, on the Ru site"], "method": "Plane-wave PAW DFT in our DFT code, in a neutral periodic cell of the ideal crystal, of fixed size, at 0 K, with no zero-point energy or spin–orbit coupling. The learned potential PET-OMat-S 1.0 proposed starting structures, and gives none of the values. r²SCAN relaxed them with quicker settings: a 2×2×2 k-mesh, a smearing of 0.2 eV, coarser grids, larger cores for a host's late metals, and plane waves that fade out around 390 eV. r²SCAN's energies are single points at those structures, on a 5×5×5 mesh (interpolated from a coarser one) with that cutoff at 450 eV and a search for lower electronic and magnetic states, and are extrapolated from a smearing of 0.1 eV to none. PBEsol, RPBE and optB86b-vdW gave single points on the coarse mesh, with spin only where r²SCAN has moments and with those structures stretched to each one's own lattice, and take r²SCAN's correction for the mesh.", "search": "The potential found 6 forms and tried 34 paths between them. r²SCAN then made 11 relaxations, screened the saddles that could matter by single points, and made 7 climbing-image elastic bands, from bent starts. No saddle's vibrations were calculated. The search allows one vacancy, within 5.6 Å of the guest, and at most one host atom on a wrong site, so it leaves out clusters of vacancies. This is diffusion through the perfect lattice, while in a real film grain boundaries are often much faster.", "definitions": "The migration barrier is the highest saddle of the lowest path found on which the guest can travel without end, over the defect's lowest form. The pair has to travel as a whole, so the vacancy must also get round the guest, or leave it and come back. A binding energy is positive where the two attract. The activation energies are the highest saddle over the lone guest on its site, with and without the cost of making the vacancy, and hold at low temperature while few guests are paired. But where a vacancy costs less than the binding energy, most guests on these sites are paired in equilibrium, so the one with equilibrium vacancies counts from the pair, and equals the migration barrier. Clusters aren't allowed for. A guest that prefers another sort of site has to pay that difference too. A removed host atom goes to a reservoir at either of two limits. Each is where the host meets that pure element (hexagonal close-packed Ru; hexagonal close-packed Ti) or, if that comes first, where the other element's vacancies cost nothing. Each method has its own limits, which are named as in r²SCAN. These are outer bounds, which ignore antisites, the host's other compounds and any that the guest would form. A relaxation volume is by how much the defect would swell a free crystal, and directions are on the conventional cell's three axes.", "known_errors": "Against measurements, the main method's activation energies with equilibrium vacancies, taken at a pure element's chemical potential or midway between the two and not at these records' narrower limits, were 51% off on average (2.25 eV, and at worst 101% too high, for Mo in MoSi₂) for 10 cases in TiC, ZrC, NbC, NiAl, MoSi₂, TiSi₂, CoSi₂ and TiN, and 9 were too high. That misses our mark for the values. The other functionals erred alike. The cell's size and the search's limits explain a part. The rest, which wasn't tested, is probably that real samples are off stoichiometry, and diffuse by clusters of defects or along boundaries. So diffusion in a real film may be many decades faster. The barrier wasn't checked apart from the other terms. In tests, a final mesh 1.6 times as dense moved 9 barriers by 0.01 eV on average (0.4% of their size, and 0.03 eV at most), and 21 vacancies' formation energies by 0.03 eV on average (1.4% of their size, and 0.13 eV at most). Cells of twice the size moved 14 barriers by 0.09 eV on average (3.0% of their size, and 0.39 eV at most), and 12 vacancies' formation energies by 0.07 eV on average (2.3% of their size, and 0.29 eV at most). VASP in our DFT code's place moved 7 barriers by 0.01 eV on average (0.3% of their size, and 0.02 eV at most), and 4 vacancies' formation energies by 0.01 eV on average (0.3% of their size, and 0.02 eV at most). The search can miss a lower path or form. Of 53 routes that a test searched again, twice as hard and with other potentials, 4 ended with a saddle or a resting form over 0.1 eV lower, and 2 with one that much higher, by up to 23% of the barrier. Binding energies are less sure in proportion. The denser mesh moved 7 of them by 0.03 eV on average (9% of their size, and 0.06 eV at most), and the larger cells moved 10 by 0.04 eV (10%, and 0.14 eV at most).", "doubts": ["Some of these results are doubtful; see the notes after them."], "host": {"name": "RuTi", "structure": "CsCl type", "space_group": "Pm-3m (221)", "r²SCAN lattice constants, Å": [3.066, 3.066, 3.066], "r²SCAN bulk modulus, GPa": 229, "supercell": "108 sites, at least 13.01 Å from their images", "formation energy, eV per atom": {"r²SCAN": -0.85, "PBEsol": -0.75, "RPBE": -0.74, "optB86b-vdW": -0.76}, "r²SCAN mean Bader charges, e": {"Ru": -1.45, "Ti": 1.45}, "r²SCAN chemical potentials, in eV from the pure elements'": {"Ru-rich": {"Ru": 0.0, "Ti": -1.7}, "Ti-rich": {"Ru": -1.7, "Ti": 0.0}}}, "values": {"migration barrier, eV": {"r²SCAN": 4.4, "PBEsol": 4.23, "RPBE": 3.99, "optB86b-vdW": 4.08}, "vacancy's formation energy, eV": {"against pure Ru": {"r²SCAN": 2.89, "PBEsol": 2.72, "RPBE": 2.51, "optB86b-vdW": 2.67}, "Ru-rich": {"r²SCAN": 2.89, "PBEsol": 2.72, "RPBE": 2.51, "optB86b-vdW": 2.67}, "Ti-rich": {"r²SCAN": 1.19, "PBEsol": 1.21, "RPBE": 1.03, "optB86b-vdW": 1.14}}, "activation energy with equilibrium vacancies, eV": {"Ru-rich": {"r²SCAN": 6.96, "PBEsol": 6.72, "RPBE": 6.26, "optB86b-vdW": 6.54}, "Ti-rich": {"r²SCAN": 5.26, "PBEsol": 5.21, "RPBE": 4.77, "optB86b-vdW": 5.01}}, "binding energy of the lowest pair, eV": {"r²SCAN": 0.33, "PBEsol": 0.23, "RPBE": 0.24, "optB86b-vdW": 0.21}, "activation energy at a fixed concentration of vacancies, eV": {"r²SCAN": 4.07, "PBEsol": 4.0, "RPBE": 3.75, "optB86b-vdW": 3.87}, "r²SCAN binding energy of a pair 5.31 Å apart, partly with the quicker settings, eV": 0.09, "the path's highest hop that moves the guest": {"in which": "the guest moves 3.07 Å", "its top over the lowest pair, eV": {"r²SCAN": 3.33, "PBEsol": 3.15, "RPBE": 2.9, "optB86b-vdW": 2.97}}, "directions": "That barrier is for travel in all three dimensions.", "agreement": "r²SCAN, PBEsol, RPBE and optB86b-vdW put the migration barrier from 3.99 to 4.40 eV, a spread of 9% of r²SCAN's value."}, "rates": {"about": "Each is log₁₀ of a rate in s⁻¹, as ν exp(−E/kT) with that functional's energy. ν is 4.7 THz, the frequency in a sine-shaped well of the limiting hop's r²SCAN height, length and mass. That leaves out the entropy and the number of equivalent hops, which can add two or more decades, and an error of 0.1 eV is 0.75 decades at 400 °C.", "one pair's passages over the highest saddle": {"100 °C": {"r²SCAN": -46.8, "PBEsol": -44.5, "RPBE": -41.2, "optB86b-vdW": -42.4}, "400 °C": {"r²SCAN": -20.3, "PBEsol": -19.0, "RPBE": -17.2, "optB86b-vdW": -17.9}, "800 °C": {"r²SCAN": -8.0, "PBEsol": -7.2, "RPBE": -6.0, "optB86b-vdW": -6.5}}}, "the lowest form, in r²SCAN": {"form": "The guest is on a site of Ru, 0.0 Å from its centre. Empty site: Ru (3.1 Å from the guest).", "guest's nearest atoms' distances, Å": {"Ti": [2.68, 2.68, 2.68, 2.68, 2.7, 2.7, 2.7, 2.7], "Ru": [3.03, 3.04, 3.04, 3.05, 3.05]}, "guest's Bader charge, e": -1.27, "guest's Bader volume, Å³": 20.4, "guest's moment, μB": 0.0, "relaxation volume, Å³": -1.6, "atoms around the guest (x y z from it, Å)": "Ti -1.52 1.52 1.60; Ti -1.52 -1.52 1.60; Ti 1.53 1.52 1.60; Ti 1.52 -1.52 1.60; Ti -1.56 1.56 -1.55; Ti -1.56 -1.56 -1.55; Ti 1.56 1.56 -1.54; Ti 1.56 -1.56 -1.55; Ru 0.00 0.00 -3.03; Ru -3.04 0.00 0.00; Ru 0.00 3.04 0.00; Ru 0.00 -3.05 0.00; Ru 3.05 0.00 0.00"}, "the highest saddle, in r²SCAN": {"on a hop in which": "an atom of Ru moves 3.09 Å", "that atom's nearest atoms' distances, Å": {"Ti": [2.33, 2.33, 2.33, 2.33]}, "guest's nearest atoms' distances, Å": {"Ti": [2.68, 2.68, 2.69, 2.69, 2.69, 2.69, 2.73, 2.73], "Ru": [2.98, 3.03, 3.05, 3.07, 3.07, 3.49]}, "guest's Bader charge, e": -1.17, "guest's Bader volume, Å³": 19.5, "guest's moment, μB": 0.0, "relaxation volume, Å³": 3.4, "atoms around the guest (x y z from it, Å)": "Ti 1.50 -1.49 1.65; Ti -1.50 -1.49 1.65; Ti 1.57 1.55 -1.53; Ti -1.57 1.55 -1.53; Ti 1.57 -1.59 -1.50; Ti -1.57 -1.59 -1.50; Ti 1.66 1.55 1.51; Ti -1.66 1.55 1.51; Ru 0.00 -0.02 -2.98; Ru 0.00 3.03 0.03; Ru 0.00 -3.05 0.05; Ru 3.07 -0.02 0.04; Ru -3.07 -0.02 0.04; Ru 0.00 1.51 3.14"}, "path": {"about": "Energies here are r²SCAN's with the quicker settings, over form A, which is the lowest with the final ones. These hops can be repeated without end, and each round advances the guest by 1.77 Å along [1 1 1] on average.", "forms": {"A": {"energy, eV": 0.0, "form": "The guest is on a site of Ru, 0.0 Å from its centre. Empty site: Ru (3.1 Å from the guest)."}, "B": {"energy, eV": 0.28, "form": "The guest is on a site of Ru, 0.03 Å from its centre. Empty site: Ru (4.3 Å from the guest)."}}, "hops": [{"from": "A", "to": "B", "in which": "an atom of Ru moves 3.09 Å", "top, eV": 4.4}, {"from": "B", "to": "A", "in which": "an atom of Ru moves 3.09 Å", "top, eV": 4.4}, {"from": "A", "to": "A", "in which": "the guest moves 3.07 Å", "top, eV": 3.33}]}, "notes_on_the_results": {"doubts": ["A host atom's hop limits the path, and atoms can take wrong sites well under its top. Cycles with two host atoms on wrong sites weren't tried, so the barrier is an upper bound."]}, "run_times": ["r²SCAN relaxation of the perfect supercell, in our DFT code (108 atoms): 68 s on 16 vCPUs (AMD EPYC).", "r²SCAN single points at the full cutoff, on the fine mesh with a search for lower electronic states, and on the coarse mesh, in our DFT code, 2 runs (107 to 108 atoms): 961 to 1,206 s each on 16 vCPUs (AMD EPYC).", "single points in PBEsol, RPBE, optB86b-vdW, in our DFT code, 2 runs (107 to 108 atoms): 183 to 217 s each on 8 vCPUs (AMD EPYC).", "relaxations of a reference crystal or molecule in each functional, in our DFT code, 8 runs (2 to 8 atoms): 6 to 20 s each on 8 vCPUs (AMD EPYC).", "a search for forms and paths with the learned potential PET-OMat-S 1.0, which only proposes structures (107 atoms): 317 s on 8 vCPUs (AMD EPYC).", "a stretch of the search for the lowest path, which is many r²SCAN relaxations and elastic bands, in our DFT code (107 atoms): 214 s on one H100.", "r²SCAN single points at the full cutoff, on the fine mesh with a search for lower electronic states, and on the coarse mesh, in our DFT code, 4 runs (107 to 108 atoms): 40 to 51 s each on one H100.", "single points in PBEsol, RPBE, optB86b-vdW, in our DFT code, 2 runs (107 to 108 atoms): 18 to 21 s each on one H100.", "a search for single sites' forms with the learned potential PET-OMat-S 1.0, which only proposes structures, 2 runs (107 to 108 atoms): 37 to 382 s each on 4 vCPUs (AMD EPYC).", "r²SCAN relaxations of one site, in our DFT code, 2 runs (107 to 108 atoms): 60 to 106 s each on 8 vCPUs (AMD EPYC, AMD EPYC 9755)."]}